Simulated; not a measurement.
{"formula": "SrFe12O19", "space_group": "P6_3/mmc", "property": "a calculation that gave no result", "of": "relaxed structure and ground state", "method": {"name": "vdW-DF3-opt2", "program": "VASP 6.6.1", "in_general": "The crystal is relaxed with density functional theory in VASP, a plane-wave PAW code, using vdW-DF3-opt2, a nonlocal van der Waals functional, with spin. DFT starts from a learned potential's guess (PET-MAD or PET-OMat) where that lies near the starting structure, and from the starting structure too where the guess goes far. A few collinear magnetic orders are tried wherever a moment survives, and the relaxation keeps the starting symmetry unless such an order lowers it. All this is at 0 K, for perfectly ordered crystals, without zero-point energy, spin–orbit coupling or a Hubbard U. VASP gives the energies, forces and stresses, and our own optimiser moves the atoms and the cell, with the stress corrected for the finite cutoff."}, "notes": ["Its times may leave out other runs that it had begun."], "structure": {"relaxed_in": null, "starting_structure": "a measured one from the Crystallography Open Database", "before_relaxation": {"space_group": "P6_3/mmc", "cell": {"a": 5.886, "c": 23.054}, "sites": [["Sr", "2c", "1/3", "2/3", 0.25], ["Fe", "2a", 0, 0, 0], ["Fe", "2b", 0, 0, 0.25], ["Fe", "4f", "1/3", "2/3", 0.5258], ["Fe", "4f", "1/3", "2/3", 0.6902], ["Fe", "12k", 0.1674, 0.3348, 0.1091], ["O", "4e", 0, 0, 0.1527], ["O", "4f", "1/3", "2/3", 0.0602], ["O", "6h", 0.8185, 0.637, 0.25], ["O", "12k", 0.1596, 0.3192, 0.5553], ["O", "12k", 0.4871, 0.9742, 0.1533]]}}, "notes_on_the_results": {"notes": ["It was stopped before it finished."]}, "run_times": {"this_calculation": ["The learned potential PET-OMat, first guess at the structure, which DFT may not use (64 atoms): 16 s on 4 vCPUs (Intel Xeon).", "VASP, vdW-DF3-opt2 single point (64 atoms, 9 k-points, spin-polarised, light settings): 23 min on 32 vCPUs (Intel Xeon).", "The learned potential PET-OMat, finite-difference Hessian to precondition DFT's relaxation (64 atoms): 17 s on 4 vCPUs (AMD EPYC).", "VASP, vdW-DF3-opt2 relaxation, unfinished (64 atoms, 50 k-points, spin-polarised): 5.0 h on 32 vCPUs (Intel Xeon).", "Together these used 172 vCPU-hours."]}}